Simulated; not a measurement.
{"fragment": "AlHF", "formula": "AlHF", "face": "D0₂₃-ZrAl₃(110)", "about": "Part of a network of reactions for the thermal atomic layer deposition of ZrAl3 on itself. The slab was cut from the crystal at rev-vdW-DF2's lattice (a = 4.007, c = 17.296 Å), and is 8.6 Å thick, with its lowest 57% of atoms held and Al outermost. In rev-vdW-DF2 it had the lowest surface energy of 26 endings of 5 low-index faces that aren't polar, each in its smallest cell, at chemical potentials midway between those of the film's equilibria with its two neighbouring solids. In rev-vdW-DF2's tests of this slab with Cl, CO and an adatom, a finer k-mesh than the energies' moved an energy of adsorption by up to 0.03 eV (1.9%), a wider cell (where the site was the same) by 0.01 eV (0.7%), and more held layers by 0.05 eV (3.6%), where the percentages are of those energies' mean size. The film is taken to be this form of the crystal, though it may grow in another, or be amorphous.", "method": "Plane-wave PAW DFT. rev-vdW-DF2 made the structures and vibrations, from starts that learned potentials proposed, and r²SCAN+rVV10, optB88-vdW and RPBE are single points on those structures. optB88-vdW is close kin to rev-vdW-DF2, so their agreement shows little, and RPBE has no dispersion, so it binds large fragments too weakly. A star marks what is adsorbed. Each fragment is alone in its cell on a clean face, where a film that grows is crowded and rough. Energies are electronic, with no zero-point energy unless they say so. The slab is Al66Zr18, with its lowest 48 atoms held, in a cell of 1.47 nm² by 25 Å, with a dipole correction. Its k-mesh is 2×2 shifted for structures and 3×3 shifted for energies, which are extrapolated from a Gaussian smearing of 0.2 eV. Each energy had a search for lower electronic states. rev-vdW-DF2's also tested for a magnet, and the other methods have spin only where it found one. Free molecules and solids were relaxed in rev-vdW-DF2 too, in cells and meshes of their own, and each method has one cutoff for them and the slab. Atoms count as bonded within 1.22 times the sum of their covalent radii plus 0.1 Å, and hollows of different stacking aren't told apart. Wavenumbers are with the slab held still, so by the reduced mass the stretch of a bond to one of its atoms is too low, by up to about half where that atom is much the lighter.", "search": "The learned potential PET-MAD relaxed 40 starts, which were made by docking it at random sites. It then tried 16 changes to the lowest. Another learned potential relaxed 96 more starts. DFT relaxed 5 of the proposed structures.", "known_errors": ["Against 9 binding energies of H, O and small molecules on Ru, Rh and Ir, derived from measurements, the mean absolute error was 0.33 eV (29% of the mean size) in rev-vdW-DF2, 0.49 (43%) in r²SCAN+rVV10, 0.33 (29%) in optB88-vdW and 0.29 (25%) in RPBE. In rev-vdW-DF2, all of them were too strong. RPBE's error is mostly that of NH₃ and two alkanes, which it binds too weakly or not at all. In rev-vdW-DF2, 7 differences between them of over 0.2 eV (0.61 on average) were 25% off, and 100% had the right sign. So rev-vdW-DF2 missed our pass mark (0.2 eV and 25%, with differences under 50% off and 85% right in sign). Trends between faces are barely tested. No measured case had a halogen, a precursor or a large ligand, or was on Mo or a compound.", "In all 26 whole reactions that were checked against tabulated enthalpies (of metal halides, carbonyls and RuO₄), all four methods put the way from the gaseous precursor to the film too far uphill, by a mean 1.6 to 1.9 eV a molecule (47% to 57% of the mean size). Their spread doesn't show this error, and how it's shared among the steps is unknown.", "A random 75 early fragments were searched again, about three times as hard and from another seed. In rev-vdW-DF2 that found a state over 0.1 eV lower (3% of a mean formation energy) in 6 of them, by at most 0.8 eV. The larger ones among them had had about 50 to 65 starts on PET-MAD, where later ones have 112."], "first_starts_that_became_something_else_on_PET-MAD": {"AlF* + H*": 2, "AlH* + F*": 1}, "formation_energy_eV": {"reaction": "Al(solid) + HF(g) → AlHF*", "rev-vdW-DF2": -2.08, "r²SCAN+rVV10": -2.16, "optB88-vdW": -2.25, "RPBE": -1.72, "range": "0.53 eV, 26% of their mean size (0.17 eV without RPBE)", "signs": "agree"}, "in_rev-vdW-DF2": {"bonded": "Al to 4 Al and 1 Zr; F to 1 Al", "bonds_to_the_slab_Å": {"Al1–Zr(s)": [2.79], "Al1–Al(s)": [2.84, 2.92, 3.02, 3.14], "F2–Al(s)": [1.88]}, "own_bonds_Å": {"Al1–F2": 1.87, "Al1–H3": 1.6}, "bader_charge_e": -0.6, "bader_charges_e": {"Al1": 1.08, "F2": -0.98, "H3": -0.7}, "work_function_eV": {"clean": 4.21, "with_it": 4.44}, "d_band_centre_of_the_bonded_atoms_when_clean_eV": 1.24, "largest_move_of_a_slab_atom_Å": 0.18, "poses_and_their_eV_above_it_on_the_structures_mesh": [["Al to 4 Al and 1 Zr; F to 1 Al", 0.0], ["Al to 4 Al and 1 Zr; F to 1 Al", 0.07], ["Al to 3 Al and 1 Zr; H to 1 Al", 0.08], ["Al to 3 Al and 1 Zr; F to 1 Al; H to 1 Al", 0.31]], "structure_Å": "Al1 0.00 0.00 1.27; F2 0.09 -1.84 1.60; H3 0.19 0.64 2.72; Zr(s) -0.19 0.28 -1.50; Al(s) -0.72 2.78 -0.01; Al(s) -2.67 0.71 0.04; Al(s) 2.43 -0.24 -0.32; Al(s) 0.35 -2.42 -0.17"}, "run_times": ["a search for a fragment's poses with the learned potential PET-MAD (87 atoms): 138 s on 16 vCPUs (AMD EPYC).", "relaxations with a learned potential, and not DFT (87 atoms): 16 s on one shared H100.", "rev-vdW-DF2 relaxation of a slab, 6 runs (84 to 87 atoms): 34 to 74 s each on 16 vCPUs (AMD EPYC, Intel Xeon).", "rev-vdW-DF2 single point on a slab, with a search for lower electronic states, 4 runs (84 to 87 atoms): 63 to 638 s each on 16 vCPUs (AMD EPYC, Intel Xeon).", "r²SCAN+rVV10 single point on a slab, with a search for lower electronic states, 2 runs (84 to 87 atoms): 99 to 112 s each on 16 vCPUs (AMD EPYC).", "optB88-vdW single point on a slab, with a search for lower electronic states, 2 runs (84 to 87 atoms): 32 to 56 s each on 16 vCPUs (AMD EPYC).", "RPBE single point on a slab, with a search for lower electronic states, 2 runs (84 to 87 atoms): 31 to 41 s each on 16 vCPUs (AMD EPYC, Intel Xeon).", "rev-vdW-DF2 force constants of an adsorbate by finite differences in the DFT code (87 atoms): 557 s on 16 vCPUs (Intel Xeon)."]}